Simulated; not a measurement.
{"formula": "Rb4Pa3US12", "space_group": "Im-3m", "property": "electric field gradients and quadrupole couplings", "method": {"name": "r²SCAN+rVV10", "program": "dft", "known_error": "In our tests on 74 crystals, none a known magnet or with a U, 83 quadrupole couplings lay typically 10% from the measured ones, but small ones can be far off, and in four salts with nearly degenerate d orbitals Fe's Mössbauer splittings were mostly 1.6 to 3 times too large."}, "notes": ["The gradients are for atoms at rest. Vzz is the tensor's principal value of largest size. A coupling is the size of eQVzz/h, for the isotope's tabulated quadrupole moment Q (Stone, IAEA, INDC(NDS)-0833, 2021). A site's number counts its element's sites in the structure's order.", "Spin–orbit coupling is left out, which can move the gradients at and beside Pa and U. In our tests it moved some heavy elements' by next to nothing, and Bi's in Bi₂Se₃ by over half.", "The remaining notes are on the crystal's structure and ground state.", "Few compounds of Pa have been made, so a missing competing phase is likelier than usual.", "A partly filled 5f shell has several states in r²SCAN, and a calculation can end in one that is up to 0.1 eV per atom above the lowest, with another gap and another ranking of the magnetic orders.", "The ground state's moments on uranium are the spins alone, without the orbital moments that spin–orbit coupling brings. The real moments on uranium, and their order, may be quite different, or they may vanish.", "r²SCAN puts the filled 5f levels of uranium too high and the empty ones too low, so the real gap may be much wider than r²SCAN's.", "With spin–orbit coupling a gap in r²SCAN+rVV10 is usually too narrow, so it needn't be nearer the real one than the gap without.", "r²SCAN+rVV10 can choose the wrong magnetic order, or give one to a crystal that really has none."], "caution": "The crystal's structure or ground state is in some doubt; see the notes after the results.", "values": {"sites": {"Rb": {"Vzz_1e21_V_per_m2": -0.173, "asymmetry": 0.0, "Vzz_axis": "along ⟨111⟩", "isotope": "87Rb", "quadrupole_coupling_size_MHz": 0.558, "highest_NQR_line_MHz": 0.279}, "Pa": {"Vzz_1e21_V_per_m2": null}, "U": {"Vzz_1e21_V_per_m2": null}, "S1": {"Vzz_1e21_V_per_m2": -0.93, "asymmetry": 0.0, "isotope": "33S", "quadrupole_coupling_size_MHz": 1.55, "highest_NQR_line_MHz": 0.777}, "S2": {"Vzz_1e21_V_per_m2": -0.26, "asymmetry": 0.0, "isotope": "33S", "quadrupole_coupling_size_MHz": 0.438, "highest_NQR_line_MHz": 0.219}}}, "structure": {"cell": {"a": 10.45}, "sites": [["Rb", "8c", 0.25, 0.25, 0.25], ["Pa", "6b", 0, 0.5, 0.5], ["U", "2a", 0, 0, 0], ["S", "12d", 0.25, 0, 0.5], ["S", "12e", 0.249, 0, 0]], "relaxed_in": "r²SCAN+rVV10", "starting_structure": "a calculated one from the Alexandria database"}, "ground_state": {"method": "r²SCAN+rVV10", "program": "dft", "energy_above_hull_meV_per_atom": 1, "magnetic_order": "antiferromagnetic"}, "notes_on_the_results": {"notes": ["In 10²¹ V/m², Vzz comes out as +3.08 (asymmetry 0.00) at Pa and −0.04 (asymmetry 0.00) at U. That isn't given as a value, since the f shell may be partly filled, and this calculation can't be relied on for which of its orbitals are filled.", "Among the atoms of Rb, Vzz lies along 4 different directions.", "The gradients are those of the magnetic state, whose order, uneven filling of the orbitals or slight distortion can give a site a gradient or an asymmetry that the structure's symmetry forbids. Where it makes a site's atoms differ, the largest is given. Vzz runs from +2.97 to +3.08 at Pa and from −0.26 to −0.24 at S2. An NQR line leaves out the hyperfine field of that order, which would split it.", "The remaining notes are on the crystal's structure and ground state.", "The spins lie 9.0 Å or more apart and hardly couple, so they would be paramagnetic at all but the lowest temperatures.", "The ground state's band edges weren't searched for again with spin–orbit coupling, so its gap with that may be too wide."]}, "run_times": {"this_property": ["r²SCAN+rVV10 single point with electric field gradients (40 atoms, 32 k-points, spin-polarised): 4.5 min on 16 vCPUs (Intel Xeon)."]}}